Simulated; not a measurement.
{"formula": "La2Pd4GaSi3", "space_group": "P-4m2", "property": "Bader charges", "method": {"name": "r²SCAN, with Bader's analysis of the density", "program": "our DFT code", "known_error": "In our tests on over 100 crystals, our DFT code's and VASP's mean charges of an element differed by 0.01 e in the median, and by about 0.3 e at most, in perchlorates, where our DFT code's match a calculation with all the electrons."}, "notes": ["Sites are numbered by element in the order of the structure's list, and are given only where an element's atoms differ by 0.05 e or more.", "A Bader charge is not an oxidation state: in a salt it's usually smaller, and in an alloy it also counts how the atoms share the space.", "Our own script averages the atoms' charges, and gives any maximum of the density on a bond between two like atoms of a non-metal or metalloid to those atoms.", "Electrons between the atoms, as in an electride, count as an atom's unless the density has a maximum there."], "values": {"mean_charges_e": {"La": 1.6, "Pd": -0.95, "Ga": 0.25, "Si": 0.11}, "charges_of_unlike_sites_e": {"Pd1": -0.8, "Pd2": -0.8, "Pd3": -1.11, "Si1": 0.03, "Si2": 0.16}, "mean_basin_volumes_Å3": {"La": 20.9, "Pd": 20.4, "Ga": 15.0, "Si": 16.0}}, "structure": {"cell": {"a": 4.308, "c": 10.036}, "sites": [["La", "2g", 0, 0.5, 0.2523], ["Pd", "1a", 0, 0, 0], ["Pd", "1b", 0.5, 0.5, 0], ["Pd", "2g", 0, 0.5, 0.6303], ["Ga", "1c", 0.5, 0.5, 0.5], ["Si", "1d", 0, 0, 0.5], ["Si", "2g", 0, 0.5, 0.875]], "relaxed_in": "r²SCAN", "starting_structure": "a calculated one from the Alexandria database"}, "ground_state": {"method": "r²SCAN", "program": "our DFT code", "energy_above_hull_meV_per_atom": 9, "magnetic_order": "none"}, "run_times": {"this_property": ["Our DFT code, r²SCAN single point with Bader charges (10 atoms, 486 k-points): 41 s on 4 vCPUs (AMD EPYC)."]}}